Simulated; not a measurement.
{"formula": "SrMgH4", "space_group": "Cmc2_1", "property": "electronic permittivity and Born charges", "method": {"name": "HSE06 perturbation theory, with the ions held, on the structure from r²SCAN", "program": "dft", "known_error": "In our tests of HSE06 on 19 crystals without moments, the electronic permittivity was typically 2% from the measured one, and at worst 35% too low."}, "notes": ["The indices and the reflectance, at normal incidence, hold well below the gap and above the vibrations, and the polarisability is by Clausius and Mossotti's relation. A single permittivity is a mean over directions, and the single index and the reflectance follow from the mean electronic permittivity. The principal indices are listed lowest first, and the birefringence is their spread.", "Tensors have x along a and y in the plane of a and b, and a Born tensor is that of the atom at its site's listed position, with a row for each direction of the field. An element's sites are numbered in the structure's order.", "The structure's stability wasn't tested in HSE06.", "The remaining notes are on the crystal's structure and ground state.", "The gap in r²SCAN is typically 20 to 30% too narrow, by our tests."], "caution": "The crystal's structure or ground state is in some doubt; see the notes after the results.", "structure": {"cell": {"a": 3.956, "b": 13.513, "c": 5.562}, "sites": [["Sr", "4a", 0, 0.1515, 0], ["Mg", "4a", 0, 0.4153, 0.0444], ["H", "4a", 0, 0.0752, 0.5733], ["H", "4a", 0, 0.3, 0.2464], ["H", "4a", 0, 0.3338, 0.7682], ["H", "4a", 0, 0.4616, 0.3858]], "relaxed_in": "r²SCAN", "starting_structure": "a calculated one from the Materials Project"}, "values": {"electronic_permittivity": 3.78, "refractive_index": 1.94, "principal_refractive_indices": [1.933, 1.946, 1.955], "birefringence": 0.022, "reflectance_below_the_gap": 0.103, "electronic_polarisability_Å3_per_formula_unit": 8.54, "electronic_permittivity_tensor": [[3.82, 0, 0], [0, 3.79, 0], [0, 0, 3.74]], "born_charges_e": [{"site": "Sr", "mean": 2.17, "tensor": [[2.25, 0, 0], [0, 2.15, 0.07], [0, 0.03, 2.11]]}, {"site": "Mg", "mean": 1.73, "tensor": [[1.78, 0, 0], [0, 1.63, 0.01], [0, -0.04, 1.78]]}, {"site": "H1", "mean": -0.99, "tensor": [[-1.23, 0, 0], [0, -0.82, -0.11], [0, -0.06, -0.92]]}, {"site": "H2", "mean": -0.97, "tensor": [[-0.94, 0, 0], [0, -1.02, 0], [0, -0.12, -0.95]]}, {"site": "H3", "mean": -0.97, "tensor": [[-0.92, 0, 0], [0, -0.94, -0.01], [0, -0.02, -1.04]]}, {"site": "H4", "mean": -0.97, "tensor": [[-0.94, 0, 0], [0, -1.0, -0.13], [0, -0.09, -0.98]]}]}, "ground_state": {"method": "r²SCAN", "program": "dft", "energy_above_hull_meV_per_atom": 0, "magnetic_order": "none"}, "notes_on_the_results": {"notes": ["The remaining notes are on the crystal's structure and ground state.", "Learned potentials relaxed some other structures of this formula and put them higher, and DFT didn't calculate them, so one may still be lower."]}, "run_times": {"this_property": ["HSE06 single point (12 atoms, 24 k-points): 11 s on 16 vCPUs (AMD EPYC).", "HSE06 DFPT permittivity and Born charges with their ground state (12 atoms, 24 k-points, further k-points of its own for the field's response): 24 s on 16 vCPUs (AMD EPYC).", "Together these used 9.3 vCPU-minutes."]}}